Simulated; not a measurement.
{"formula": "ScVMn4", "space_group": "R3m", "property": "orbital make-up of the electronic states", "method": {"name": "r²SCAN, with Löwdin's projections of the states", "program": "our DFT code", "known_error": "In our tests on 61 crystals, our DFT code and VASP agreed within 0.05 eV on a centre and 1 point on a share nine times in ten, but another choice of orbitals often changes a share by 10 to 60% of itself, and typically moves a centre by 0.1 eV, or by 0.3 for an early metal's d and 0.7 for a metal's p."}, "notes": ["Our DFT code projects the states on free atoms' orbitals, made orthogonal by Löwdin's method, and our own script averages over energy, so counts and shares are approximate.", "A shell's centre is the mean energy of the middle 80% of its filled states, over all its element's atoms, and its marks are the means around their 10% and 90% points. Its count includes its share of the bonds, so a formally empty shell has one too.", "Energies are from the Fermi level, and states are counted down to −12 eV, or −17 for Sc 3d and V 3d. A shell may have gaps between its marks, so its centre is a mean and needn't be a level. Weight in a distant band can pull a mark far out, and the centre too.", "Densities of states are of both spins, and are converged to about 5%, except beside narrow peaks and in dips. Those at the Fermi level are averaged over about 0.1 eV, so beside a steep edge they take in its tail.", "The rest of the states lies in shells that aren't named, such as most elements' outer s, or in no orbital, as between the atoms. Most metals' empty p shells aren't projected on, so their neighbours' counts and shares take in part of that weight.", "The d shell of Sc is wide enough to take in part of the neighbours' states, so its weight in the filled states and at the Fermi level can be too high.", "The remaining notes are on the crystal's structure and ground state.", "r²SCAN can give a metal moments that are too large, or that the real one lacks, and can choose the wrong order.", "r²SCAN's large moments on Mn made several metals' volumes over 5% too large in our tests."], "caution": "The crystal's structure or ground state is in some doubt; see the notes after the results.", "structure": {"cell": {"a": 5.2, "c": 11.874}, "sites": [["Sc", "3a", 0, 0, 0], ["V", "3a", 0, 0, 0.2499], ["Mn", "3a", 0, 0, 0.6288], ["Mn", "9b", 0.1674, 0.8326, 0.4625]], "relaxed_in": "r²SCAN", "starting_structure": "a calculated one from the Alexandria database"}, "values": {"filled_shells": {"Sc 3d": {"electrons_per_atom": 2.0, "centre_eV": -1.92, "lower_mark_eV": -4.2, "upper_mark_eV": -0.4}, "V 3d": {"electrons_per_atom": 3.9, "centre_eV": -1.64, "lower_mark_eV": -3.3, "upper_mark_eV": -0.7}, "Mn 3d": {"electrons_per_atom": 5.7, "centre_eV": -2.98, "lower_mark_eV": -4.3, "upper_mark_eV": -1.1}}, "states_at_the_fermi_level_per_eV_per_atom": 0.69, "mean_states_per_eV_per_atom_in_ranges_from_the_fermi_level": {"−1.5 to 0 eV": 0.87, "−0.3 to 0 eV": 0.51, "0 to 0.3 eV": 0.9, "0 to 1.5 eV": 1.27}, "shares_at_the_fermi_level_percent": {"Mn 3d": 53, "Sc 3d": 15, "V 3d": 13, "the rest": 19}, "states_at_the_fermi_level_per_eV_per_atom_of_its_element": {"Sc 3d": 0.62, "V 3d": 0.55, "Mn 3d": 0.54}}, "ground_state": {"method": "r²SCAN", "program": "our DFT code", "energy_above_hull_meV_per_atom": 119, "magnetic_order": "ferrimagnetic"}, "notes_on_the_results": {"notes": ["Within 1.5 eV of the Fermi level the density of states, per eV and atom and averaged over about 0.1 eV, is highest (1.90) at +1.00 eV. It stays above half of that from +0.33 to +1.23 eV. Within 1.5 eV of the Fermi level it is lowest (0.41) at −0.70 eV.", "The remaining notes are on the crystal's structure and ground state.", "The crystal's relaxation began in space group F-43m with 6 atoms in the primitive cell, and didn't keep that symmetry.", "Against the structure on which the magnetic orders were first compared, the lowest one's relaxation strains the crystal by up to 4.8%."]}, "run_times": {"this_property": ["Our DFT code, r²SCAN single point with density of states (6 atoms, 9×9×9 k-mesh, 16×16×16 k-mesh for the density of states, spin-polarised): 54 s on 16 vCPUs (Intel Xeon)."]}}